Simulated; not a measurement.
{"formula": "ZnTe", "space_group": "F-43m", "property": "large polarons", "method": {"name": "r²SCAN+rVV10, by Fröhlich's model and Feynman's solution of it, from the band masses, the Born charges and the vibrations at Γ, with the response to a field in r²SCAN", "program": "dft", "known_error": "In our tests on six simple semiconductors and halides, the electrons' coupling lay within 20% of the value that follows from measurements in five (listed by Devreese, arXiv:cond-mat/0004497) and was half of it in CuCl (whose measured phonon we took from memory), and holes, edges of d or f bands and compounds of Pb, Bi or Po weren't tested."}, "notes": ["Spin–orbit coupling is left out. Where the edge is made of the p, d or f levels of Te, it can change a mass severalfold, and the other values change with the mass.", "Masses are in electron masses, at the polar phonons' energy from each band edge, and α is the Fröhlich coupling. The model leaves out short-range forces, which can trap a carrier whatever its α.", "The remaining notes are on the crystal's structure and ground state.", "The gap in r²SCAN+rVV10 is typically 20 to 30% too narrow, by our tests.", "With spin–orbit coupling a gap in r²SCAN+rVV10 is usually too narrow, so it needn't be nearer the real one than the gap without."], "values": {"electron_frohlich_coupling": 0.238, "electron_polaron_binding_meV": 6.1, "electron_polaron_mass_m_e": 0.12, "hole_frohlich_coupling": 0.495, "hole_polaron_binding_meV": 13, "hole_polaron_mass_m_e": 0.56, "mean_longitudinal_polar_phonon_meV": 26}, "structure": {"cell": {"a": 6.082}, "sites": [["Zn", "4a", 0, 0, 0], ["Te", "4c", 0.25, 0.25, 0.25]], "relaxed_in": "r²SCAN+rVV10", "starting_structure": "a measured one from the Crystallography Open Database"}, "ground_state": {"method": "r²SCAN+rVV10", "program": "dft", "energy_above_hull_meV_per_atom": 0, "magnetic_order": "none"}, "notes_on_the_results": {"notes": ["ε∞ is 7.83 and ε₀ is 10.3, and 1/ε∞ − 1/ε₀, as a mean over directions, is 0.0307. The longitudinal polar modes that screen most lie at about 26 meV.", "Electrons, at Γ: the conductivity mass is 0.11, and α uses ⟨√m⟩² = 0.11. Summed over the polar modes, α is 0.24, and with a mean phonon of 26 meV the length √(ħ/2mω) is 36.2 Å. The polaron is bound by 6.1 meV, and its mass is 0.12.", "Holes, at Γ: the conductivity mass is 0.51, and α uses ⟨√m⟩² = 0.49, over 3 bands. Summed over the polar modes, α is 0.49, and with a mean phonon of 26 meV the length √(ħ/2mω) is 17.4 Å. The polaron is bound by 12.8 meV, and its mass is 0.56. By direction and band, the masses run from about 0.089 to 2.2 or more, so one mass stands for them only roughly."]}, "run_times": {"this_property": ["r²SCAN+rVV10 finite-difference Γ-point phonons with their ground state (2 atoms, 7×7×7 k-mesh): 22 s on 4 vCPUs (Intel Xeon).", "r²SCAN DFPT permittivity and Born charges with their ground state (2 atoms, 7×7×7 k-mesh, 8×8×8 k-mesh for the field's response in a reduced basis): 26 s on 4 vCPUs (Intel Xeon).", "r²SCAN+rVV10 single point with band energies (2 atoms, 6×6×6 k-mesh, bands at 49 k-points): 2 s on 4 vCPUs (AMD EPYC).", "Together these used 3.3 vCPU-minutes."]}}